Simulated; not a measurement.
{"formula": "Ba3Zr2VO9", "space_group": "C2/m", "property": "orbital make-up of the electronic states", "method": {"name": "r²SCAN+U (U = 1 eV on V), with Löwdin's projections of the states", "program": "our DFT code", "known_error": "In our tests on eleven compounds of Cr to Ni, VASP's U, which acts on other orbitals than our DFT code's, gave the d states 1 to 9 points more of the valence edge, in one made the lowest empty state another band's, and moved the d states' centre up by up to 0.4 eV and the anion's p down by up to 0.6 in the five where those were compared, while another choice of orbitals often changes a share by 10 to 60% of itself."}, "notes": ["Our DFT code projects the states on free atoms' orbitals, made orthogonal by Löwdin's method, and our own script averages over energy, so counts and shares are approximate.", "A shell's centre is the mean energy of the middle 80% of its filled states, over all its element's atoms, and its marks are the means around their 10% and 90% points. Its count includes its share of the bonds, so a formally empty shell has one too.", "What a shell has below the lowest energy that is counted, as in the 2s bands of N, O and F, is left out, so its count can be short.", "Energies are from the valence-band top, and states are counted down to −12 eV, or −17 for Ba 5p. A shell may have gaps between its marks, so its centre is a mean and needn't be a level. Weight in a distant band can pull a mark far out, and the centre too.", "The U lowers the filled states of the shell that it acts on and raises the empty ones, so these figures depend on its size.", "The shares of the highest filled and the lowest empty state are means over any states that are degenerate with them. Those within 0.3 eV can differ, since a flatter band nearby can outweigh that state.", "The rest of the states lies in shells that aren't named, such as most elements' outer s, or in no orbital, as between the atoms. Most metals' empty p shells aren't projected on, so their neighbours' counts and shares take in part of that weight.", "The empty d shell of Ba is projected on for the shares, and not for the counts.", "The d shell of Ba is wide enough to take in part of the neighbours' states, so its weight in the filled states can be too high.", "These states are calculated without spin–orbit coupling, which would split Ba 5p.", "The remaining notes are on the crystal's structure and ground state.", "r²SCAN+U can choose the wrong magnetic order, or give one to a crystal that really has none.", "A U can give moments to a compound with one d electron that really has none, as it does the metal SrVO₃, and VO₂, whose ions really pair.", "With a U, an order of the d orbitals can distort a crystal far more than it really does."], "caution": "The crystal's structure or ground state is in some doubt; see the notes after the results.", "values": {"filled_shells": {"Ba 5p": {"electrons_per_atom": 5.9, "centre_eV": -11.55, "lower_mark_eV": -11.8, "upper_mark_eV": -10.3}, "Zr 4d": {"electrons_per_atom": 1.9, "centre_eV": -3.96, "lower_mark_eV": -5.8, "upper_mark_eV": -2.6}, "V 3d": {"electrons_per_atom": 2.9, "centre_eV": -3.33, "lower_mark_eV": -5.0, "upper_mark_eV": -0.1}, "O 2p": {"electrons_per_atom": 5.1, "centre_eV": -2.98, "lower_mark_eV": -4.7, "upper_mark_eV": -1.6}}, "shares_within_0.3_eV_of_the_valence_band_top_percent": {"V 3d": 63, "O 2p": 30, "Zr 4d": 3, "Ba 5d": 3, "the rest": 2}, "shares_within_0.3_eV_of_the_conduction_band_bottom_percent": {"V 3d": 73, "O 2p": 14, "Zr 4d": 9, "Ba 5d": 3, "the rest": 2}, "shares_of_the_highest_filled_state_percent": {"V 3d": 59, "O 2p": 35, "Zr 4d": 2, "Ba 5d": 2, "the rest": 2}, "shares_of_the_lowest_empty_state_percent": {"V 3d": 70, "Zr 4d": 15, "O 2p": 10, "Ba 5d": 4, "the rest": 1}}, "structure": {"cell": {"a": 10.038, "b": 5.851, "c": 7.137, "beta": 90.82}, "sites": [["Ba", "2a", 0, 0, 0], ["Ba", "4i", 0.334, 0, 0.3362], ["Zr", "4i", 0.3341, 0, 0.826], ["V", "2c", 0, 0, 0.5], ["O", "2b", 0, 0.5, 0], ["O", "4e", 0.25, 0.25, 0], ["O", "4i", 0.1522, 0, 0.6569], ["O", "8j", 0.0844, 0.2442, 0.3409]], "relaxed_in": "r²SCAN+U (U = 1 eV on V)", "starting_structure": "a calculated one from the Alexandria database"}, "ground_state": {"method": "r²SCAN+U", "program": "our DFT code", "energy_above_hull_meV_per_atom": 28, "magnetic_order": "antiferromagnetic"}, "notes_on_the_results": {"notes": ["The highest energy at which Ba 5p holds most of the states is −11.25 eV, and the next band begins 5.70 eV above that.", "The remaining notes are on the crystal's structure and ground state.", "The crystal's relaxation began in space group P-3m1 with 15 atoms in the primitive cell, and didn't keep that symmetry.", "The lowest calculated mixture of competing phases rests on the fitted energy of V, with which that metal's compounds are usually off by 0.1 eV for each of its atoms, and seldom by over 0.3. Alloys and other metal-rich compounds of V are left out in r²SCAN+U, and one of them might lower the mixture.", "The electrons with a U may settle in several states, and this is the lowest that a search found in this cell."]}, "run_times": {"this_property": ["Our DFT code, r²SCAN+U single point with density of states, 2 runs (30 atoms, 60 k-points, 480-point k-mesh for the density of states, spin-polarised): 4.0 to 4.3 min each on 16 vCPUs (AMD EPYC).", "Of these, the runs added for the analysis of the shells (methods run: r²SCAN+U) used 65 vCPU-minutes.", "Of these, the runs added for the analysis of the band edges (methods run: r²SCAN+U) used 69 vCPU-minutes.", "A calculation may also rest on runs that weren't added for it."]}}